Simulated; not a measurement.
{"formula": "Ca3Cu3(PO4)4", "space_group": "P2_1/c", "property": "magnetic ground state among collinear orders", "method": {"name": "r²SCAN", "program": "dft", "known_error": "On insulators without a U in our tests, it told rightly whether a magnet has a net moment or is an antiferromagnet in 124 of 135, missed measured ordered moments by 0.4 μB on average, and gave an order to 9 of 22 that really have none. Its competing phases and elements may have used one too. Put on one zero, their energies agreed within 0.13 meV per atom in nine of ten, but about one magnetic run in fifty ended in another state."}, "notes": ["The moments are spins alone, and a site's is that within a sphere whose radius is about 0.4 of its atom's shortest bond.", "A label such as Cu1 counts that element's sites, in the structure's order."], "caution": "Some of these results are doubtful; see the notes after them.", "structure": {"cell": {"a": 8.914, "b": 4.893, "c": 16.543, "beta": 118.17}, "sites": [["Ca", "2a", 0, 0, 0], ["Ca", "4e", 0.3039, 0.0366, 0.2653], ["Cu", "2d", 0.5, 0, 0.5], ["Cu", "4e", 0.2049, 0.5288, 0.3803], ["P", "4e", 0.0359, 0.5167, 0.16], ["P", "4e", 0.4375, 0.51, 0.5938], ["O", "4e", 0.0327, 0.6717, 0.6433], ["O", "4e", 0.0925, 0.1435, 0.601], ["O", "4e", 0.1399, 0.5728, 0.8518], ["O", "4e", 0.1767, 0.0364, 0.7608], ["O", "4e", 0.2641, 0.5569, 0.5089], ["O", "4e", 0.4276, 0.1911, 0.9183], ["O", "4e", 0.4364, 0.599, 0.6808], ["O", "4e", 0.5025, 0.7098, 0.8998]], "relaxed_in": "r²SCAN", "starting_structure": "a measured one from the Crystallography Open Database"}, "values": {"magnetic_order": "ferrimagnetic", "kind_of_order_is_decided_in_this_method": false, "net_moment_μB_per_formula_unit": 1.0, "magnetisation_T": 0.037, "site_moments_μB": {"Cu1": -0.68, "Cu2": 0.69, "O3": 0.05, "O4": 0.07, "O5": 0.05, "O8": -0.06}, "list_of_orders": [{"order": "spins opposed in all of the Cu1–Cu2 pairs at 3.36 Å, all at 3.55 Å, none of the Cu2–Cu2 pairs at 4.80 Å and all at 6.53 Å", "energy_meV_per_magnetic_atom": -7.8}, {"order": "the ground state's order (spins opposed in all of the Cu1–Cu2 pairs at 3.36 Å, all at 3.55 Å, none of the Cu2–Cu2 pairs at 4.80 Å and none at 6.53 Å)", "energy_meV_per_magnetic_atom": -7.8}, {"order": "spins opposed in all of the Cu1–Cu2 pairs at 3.36 Å, all at 3.55 Å, all of the Cu2–Cu2 pairs at 4.80 Å and all at 6.53 Å", "energy_meV_per_magnetic_atom": -7.6}, {"order": "parallel spins", "energy_meV_per_magnetic_atom": 0}]}, "ground_state": {"method": "r²SCAN", "program": "dft", "energy_above_hull_meV_per_atom": 0}, "notes_on_the_results": {"notes": ["By their coarse meshes of k-points, the list's energies can be several meV off.", "The magnetic order is undecided, since the lowest states are too close to rank with confidence. One of them has opposed spins and no net moment, and the values are for another. Spins are opposed in all of the Cu1–Cu2 pairs at 3.35 Å and in all at 3.55 Å.", "This is the lowest state found from 21 collinear starts. The list's distances and energies, per Cu, are from rougher runs with fewer k-points, on the structure relaxed from parallel spins. With the two compared states relaxed and with the full k-points, this state lies 8.2 meV per Cu below parallel spins. The list leaves out further states, from −7.5 up.", "Without a U, the gap in r²SCAN of a compound with moments on an open d shell can be several times too narrow."]}}